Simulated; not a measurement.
{"formula": "KLi4NbO5", "space_group": "P-1", "property": "Bader charges", "method": {"name": "r²SCAN, with Bader's analysis of the density", "program": "our DFT code", "known_error": "In our tests on over 100 crystals, our DFT code's and VASP's mean charges of an element differed by 0.01 e in the median, and by about 0.3 e at most, in perchlorates, where our DFT code's match a calculation with all the electrons."}, "notes": ["Sites are numbered by element in the order of the structure's list, and are given only where an element's atoms differ by 0.05 e or more.", "A Bader charge is not an oxidation state: in a salt it's usually smaller, and in an alloy it also counts how the atoms share the space.", "Our own script averages the atoms' charges, and gives any maximum of the density on a bond between two like atoms of a non-metal or metalloid to those atoms.", "The remaining notes are on the crystal's structure and ground state.", "In a wide-gap oxide of Ti, V, Nb, Ta, Mo or W, the gap in r²SCAN is typically 0 to 15% below the measured edge of absorption, by our tests."], "structure": {"cell": {"a": 5.774, "b": 5.886, "c": 8.212, "alpha": 88.22, "beta": 79.08, "gamma": 60.74}, "sites": [["K", "2i", 0.1139, 0.237, 0.0829], ["Li", "2i", 0.0952, 0.6107, 0.4159], ["Li", "2i", 0.1603, -0.0018, 0.3788], ["Li", "2i", 0.3859, 0.6637, 0.1142], ["Li", "2i", 0.4079, 0.3956, 0.602], ["Nb", "2i", 0.3558, 0.9396, 0.6988], ["O", "2i", 0.0221, 0.8158, 0.2257], ["O", "2i", 0.2408, 0.7562, 0.553], ["O", "2i", 0.2799, 0.2351, 0.4659], ["O", "2i", 0.424, 0.7125, 0.869], ["O", "2i", 0.474, 0.1649, 0.7785]], "relaxed_in": "r²SCAN", "starting_structure": "a calculated one from the Materials Project"}, "values": {"mean_charges_e": {"K": 0.84, "Li": 0.88, "Nb": 2.78, "O": -1.43}, "charges_of_unlike_sites_e": {"O1": -1.4, "O2": -1.52, "O3": -1.49, "O4": -1.33, "O5": -1.42}, "mean_basin_volumes_Å3": {"K": 18.7, "Li": 2.9, "Nb": 9.3, "O": 15.9}}, "ground_state": {"method": "r²SCAN", "program": "our DFT code", "energy_above_hull_meV_per_atom": 0, "magnetic_order": "none"}, "run_times": {"this_property": ["Our DFT code, r²SCAN single point with Bader charges (22 atoms, 168 k-points): 15 s on 16 vCPUs (AMD EPYC)."]}}